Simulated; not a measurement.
{"formula": "Sr2MnRhO6", "space_group": "I4/m", "property": "magnetic ground state among collinear orders", "method": {"name": "r²SCAN+U (U = 1.7 eV on Mn)", "program": "dft", "known_error": "On oxides and halides with a U in our tests, it told rightly whether a magnet has a net moment or is an antiferromagnet in 158 of 184, missed measured ordered moments by 0.3 μB on average, and gave an order to 10 of 11 that really have none. Its competing phases and elements may have used any of our builds. Put on one zero, their energies agreed within 0.13 meV per atom in nine of ten, but about one magnetic run in fifty ended in another state."}, "notes": ["The moments are spins alone, and a site's is that within a sphere whose radius is about 0.4 of its atom's shortest bond. That holds only a third to three quarters of a 4d or 5d ion's spin.", "A label such as O1 counts that element's sites, in the structure's order.", "Moments that are too large can reverse the polarisation's sign, as they do in iron."], "caution": "Some of these results are doubtful; see the notes after them.", "structure": {"cell": {"a": 5.432, "c": 7.859}, "sites": [["Sr", "4d", 0, 0.5, 0.25], ["Mn", "2a", 0, 0, 0], ["Rh", "2b", 0, 0, 0.5], ["O", "4e", 0, 0, 0.2455], ["O", "8h", 0.2057, 0.283, 0]], "relaxed_in": "r²SCAN+U (U = 1.7 eV on Mn)", "starting_structure": "a calculated one from the Alexandria database"}, "values": {"magnetic_order": "ferromagnetic", "kind_of_order_is_decided_in_this_method": true, "net_moment_μB_per_formula_unit": 4.24, "magnetisation_T": 0.43, "site_moments_μB": {"Mn": 2.64, "Rh": 0.57, "O1": 0.1, "O2": 0.08}, "spin_polarisation_at_fermi_level_percent": -68, "list_of_orders": [{"order": "parallel spins", "energy_meV_per_magnetic_atom": 0}, {"order": "spins opposed in 1/4 of the Mn–Rh pairs at 3.84 Å, none at 3.93 Å and 1/4 of the Mn–Mn pairs at 5.49 Å", "energy_meV_per_magnetic_atom": 18.1}, {"order": "Mn opposed to Rh (spins opposed in all of the Mn–Rh pairs at 3.84 Å, all at 3.93 Å and none of the Mn–Mn pairs at 5.49 Å)", "energy_meV_per_magnetic_atom": 21}]}, "ground_state": {"method": "r²SCAN+U", "program": "dft", "energy_above_hull_meV_per_atom": 48}, "notes_on_the_results": {"notes": ["By their coarse meshes of k-points, the list's energies can be several meV off.", "The polarisation is averaged over about 0.1 eV, and is negative since it favours the minority spin.", "The pairs that O bridges at over 140° are Mn–O–Rh at 3.84 Å (162°) and 3.93 Å (180°).", "This is the lowest state found from 18 collinear starts. The list's distances and energies, per Mn or Rh atom, are from rougher runs with fewer k-points, on the structure relaxed from parallel spins. With the two compared states relaxed and with the full k-points, the best other state of short period, with Mn opposed to Rh, lies 17.6 meV per Mn or Rh atom higher. An order that turns over less often, as with two layers up and two down, or unevenly, as with one spin in four, lies closer to parallel spins, at +16.4 meV per Mn or Rh atom with the full k-points, but isn't counted as the best other state. The list leaves out further states, from +30 up.", "The electrons with a U may settle in several states, and this is the lowest that a search found in this cell.", "The crystal comes out as a metal with its U, which suits insulators: a U favours moments, and an order of charges or orbitals that would open a gap can be missed.", "The ground state leaves out spin–orbit coupling, which is strong on Rh, and can change or remove the moments, and with them the order and any gap."]}}